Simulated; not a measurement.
{"stack": "SiO₂ on diamond(111)", "model": "The clean cell has 294 atoms and is 10.1 × 11.0 Å in the plane. It repeats 10 Å of diamond and 10 Å of amorphous SiO₂, with no vacuum. In the plane the diamond has r²SCAN's lattice constant (a = 3.560 Å). The film is one small, fully bonded network of about 2.2 g/cm³, which stands in for the glass. Each face has 18 C–O bonds to the film. In r²SCAN the oxide's conduction band lies under the diamond's. The cell is one of 48 networks that were annealed by switching bonds under a model of springs, with four H atoms on chosen sorts of site. The learned potential PET-MAD relaxed the lowest, and r²SCAN chose among eight for a low energy, a clean gap, a small field in the channel and a usual density. The cell was aged until 47 anneals and pushes with PET-MAD proposed nothing that r²SCAN put 0.01 eV lower. r²SCAN then relaxed its atoms and its period. A real interface has many local structures, and this is only one.", "method": "Plane-wave PAW DFT, with waves that fade out about a cutoff of 510 eV and end at 561, the one k-point (¼, ¼, ¼) and 0.01 eV of Gaussian smearing. The meta-GGA r²SCAN and the screened hybrid HSE06 each relaxed all the atoms, at a fixed lattice. A layer's band edges are calculated apart, in the same functional on a k-mesh, and lined up by the potential at its inner atoms. They are the bulk material's, and lack a thin layer's confinement, though a monolayer's are those of the lone sheet. A crystal's have r²SCAN's shift from spin–orbit coupling, which nothing else has, and a glass's lie in the tails of its bands. The edges of diamond are its own crystal's, unstrained, over the whole zone and with r²SCAN's shift from spin–orbit coupling. The edges of amorphous SiO₂ are the mean highest filled and lowest empty levels of 6 bulk cells of about 110 atoms, less any on an atom that lacks a bond. They lie in its bands' tails, lack spin–orbit coupling, and in HSE06 scatter by 0.03 and 0.02 eV. Learned potentials quenched those cells, which were picked from more for a low energy and a wide gap, and DFT relaxed them.", "known_errors": "Against 36 measured valence offsets at insulators, HSE06 was 0.73 eV off on average (36% of their size), mostly too low. That missed our marks, but beat predicting no change between like cases. Against 21 measured barriers for electrons, counted from either edge of the channel, HSE06 was 0.62 eV off on average (19% of their size). That missed our marks, but beat predicting no change between like cases. Laboratories differ by over 1 eV on several of these pairs, and many samples have an interlayer that these stacks lack. So small an interface with a glass has a dipole of its own: over the unstrained models of SiO₂ on Si(001), HSE06's barrier for holes runs from 3.4 to 4.1 eV, a range of 18%. G₀W₀'s edges aren't shown to be better than the hybrids'. It has no vertex terms or vibrations, its gap of Si is 1.41 eV, or 26% over the 1.12 measured at room temperature, and a start from r²SCAN made seven crystals' gaps 6 to 15% narrower.", "band_offsets": [{"at": "interface 1, diamond(111) under SiO₂", "from": "diamond", "into": "amorphous SiO₂", "barrier for holes, eV": {"HSE06": 3.65, "HISS": 3.89, "TASK": 3.92, "r²SCAN": 3.3}, "barrier for electrons, eV": {"HSE06": -1.47, "HISS": -1.36, "TASK": 0.26, "r²SCAN": -1.29}}, {"at": "interface 2, diamond(111) under SiO₂", "from": "diamond", "into": "amorphous SiO₂", "barrier for holes, eV": {"HSE06": 3.44, "HISS": 3.7, "TASK": 3.7, "r²SCAN": 3.08}, "barrier for electrons, eV": {"HSE06": -1.27, "HISS": -1.17, "TASK": 0.47, "r²SCAN": -1.07}}], "layers": [{"material": "diamond", "heights_angstrom": [0.0, 10.2], "bulk_gap_eV": {"HSE06": 5.29, "HISS": 6.02, "TASK": 4.32, "r²SCAN": 4.35}, "the edges' shifts by G₀W₀ from HSE06, in the bulk crystal, eV": {"valence": -0.88, "conduction": -0.08}, "HSE06's slope of an electron's energy along z, eV/nm, by a fit that is drawn towards zero where the sites scatter": 0.0}, {"material": "amorphous SiO₂", "heights_angstrom": [10.2, 20.6], "bulk_gap_eV": {"HSE06": 7.47, "HISS": 8.54, "TASK": 8.5, "r²SCAN": 6.36}, "HSE06's slope of an electron's energy along z, eV/nm, by a fit that is drawn towards zero where the sites scatter": 0.2}], "this_cell's_own_gap_at_its_k_point_eV": {"HSE06": 4.63, "HISS": 5.47, "TASK": 4.98, "r²SCAN": 3.75}, "structure_in_HSE06": {"lattice_angstrom": [[10.069, 0.0, 0.0], [1.259, 10.9, 0.0], [0.532, 0.529, 20.602]], "symbols": ["C", "C", "C", "C", "C", "C", "C", "C", "C", "C", "C", "C", "C", "C", "C", "C", "C", "C", "C", "C", "C", "C", "C", "C", "C", "C", "C", "C", "C", "C", "C", "C", "C", "C", "C", "C", "C", "C", "C", "C", "C", "C", "C", "C", "C", "C", "C", "C", "C", "C", "C", "C", "C", "C", "C", "C", "C", "C", "C", "C", "C", "C", "C", "C", "C", "C", "C", "C", "C", "C", "C", "C", "C", "C", "C", "C", "C", "C", "C", "C", "C", "C", "C", "C", "C", "C", "C", "C", "C", "C", "C", "C", "C", "C", "C", "C", "C", "C", "C", "C", "C", "C", "C", "C", "C", "C", "C", "C", "C", "C", "C", "C", "C", "C", "C", "C", "C", "C", "C", "C", "C", "C", "C", "C", "C", "C", "C", "C", "C", "C", "C", "C", "C", "C", "C", "C", "C", "C", "C", "C", "C", "C", "C", "C", "C", "C", "C", "C", "C", "C", "C", "C", "C", "C", "C", "C", "C", "C", "C", "C", "C", "C", "C", "C", "C", "C", "C", "C", "C", "C", "C", "C", "C", "C", "C", "C", "C", "C", "C", "C", "C", "C", "C", "C", "C", "C", "C", "C", "C", "C", "C", "C", "C", "C", "C", "C", "C", "C", "C", "C", "H", "H", "H", "H", "Si", "Si", "Si", "Si", "Si", "Si", "Si", "Si", "Si", "Si", "Si", "Si", "Si", "Si", "Si", "Si", "Si", "Si", "Si", "Si", "Si", "Si", "Si", "Si", "O", "O", "O", "O", "O", "O", "O", "O", "O", "O", "O", "O", "O", "O", "O", "O", "O", "O", "O", "O", "O", "O", "O", "O", "O", "O", "O", "O", "O", "O", "O", "O", "O", "O", "O", "O", "O", "O", "O", "O", "O", "O", "O", "O", "O", "O", "O", "O", "O", "O", "O", "O", "O", "O", "O", "O", "O", "O", "O", "O", "O", "O", "O", "O", "O", "O"], "positions_angstrom": [[2.66, 0.13, 0.73], [1.39, 2.32, 0.73], [0.14, 0.13, 0.71], [7.69, 0.12, 0.7], [3.91, 2.31, 0.69], [6.43, 2.3, 0.7], [5.16, 4.5, 0.71], [5.17, 0.11, 0.68], [1.37, 6.66, 0.7], [3.9, 6.69, 0.74], [2.66, 8.85, 0.7], [2.64, 4.5, 0.74], [8.96, 2.31, 0.75], [10.2, 4.48, 0.77], [6.42, 6.68, 0.73], [8.93, 6.64, 0.75], [7.67, 8.83, 0.72], [7.69, 4.48, 0.71], [5.17, 8.84, 0.75], [10.2, 8.84, 0.69], [5.17, 1.57, 1.19], [1.38, 3.77, 1.27], [3.91, 3.77, 1.23], [2.64, 5.95, 1.23], [2.65, 1.58, 1.23], [1.39, 8.12, 1.2], [10.21, 1.58, 1.24], [6.42, 3.76, 1.22], [8.95, 3.76, 1.26], [7.67, 5.93, 1.23], [7.69, 1.57, 1.23], [3.91, 8.13, 1.25], [6.42, 8.12, 1.25], [5.17, 10.29, 1.23], [5.16, 5.95, 1.25], [2.65, 10.3, 1.25], [8.94, 8.11, 1.23], [10.2, 10.29, 1.2], [10.2, 5.93, 1.26], [7.68, 10.29, 1.23], [5.17, 1.58, 2.75], [1.39, 3.76, 2.79], [3.91, 3.76, 2.77], [2.64, 5.94, 2.77], [2.65, 1.58, 2.77], [1.39, 8.12, 2.76], [10.21, 1.58, 2.77], [6.42, 3.76, 2.76], [8.94, 3.76, 2.79], [7.68, 5.93, 2.77], [7.68, 1.58, 2.77], [3.9, 8.12, 2.78], [6.43, 8.12, 2.78], [5.17, 10.3, 2.77], [5.16, 5.94, 2.78], [2.65, 10.3, 2.77], [8.94, 8.12, 2.77], [10.2, 10.29, 2.76], [10.2, 5.94, 2.79], [7.68, 10.3, 2.77], [1.39, 0.85, 3.28], [3.91, 0.86, 3.28], [2.65, 3.03, 3.29], [1.39, 5.21, 3.29], [6.42, 0.85, 3.27], [8.94, 0.85, 3.27], [7.68, 3.03, 3.28], [3.9, 5.21, 3.28], [6.42, 5.21, 3.29], [5.16, 7.4, 3.29], [5.17, 3.03, 3.27], [1.39, 9.57, 3.27], [3.91, 9.58, 3.29], [2.65, 7.4, 3.28], [8.94, 5.21, 3.29], [10.2, 7.39, 3.28], [10.2, 3.03, 3.29], [6.43, 9.57, 3.28], [8.94, 9.57, 3.28], [7.68, 7.39, 3.28], [1.39, 0.85, 4.82], [3.91, 0.86, 4.82], [2.65, 3.03, 4.83], [1.39, 5.21, 4.83], [6.42, 0.85, 4.81], [8.94, 0.85, 4.81], [7.68, 3.03, 4.82], [3.91, 5.21, 4.82], [6.42, 5.21, 4.82], [5.17, 7.39, 4.82], [5.17, 3.03, 4.82], [1.39, 9.57, 4.81], [3.91, 9.58, 4.82], [2.65, 7.39, 4.82], [8.94, 5.21, 4.82], [10.2, 7.39, 4.82], [10.2, 3.03, 4.82], [6.43, 9.57, 4.82], [8.94, 9.57, 4.82], [7.68, 7.39, 4.82], [3.91, 11.03, 5.33], [1.39, 2.31, 5.33], [11.46, 11.03, 5.33], [8.94, 11.03, 5.33], [3.91, 2.31, 5.34], [6.42, 2.3, 5.33], [5.16, 4.48, 5.33], [6.43, 11.03, 5.33], [1.39, 6.67, 5.33], [3.91, 6.66, 5.33], [2.65, 8.85, 5.33], [2.65, 4.49, 5.34], [8.94, 2.3, 5.33], [10.2, 4.49, 5.33], [6.42, 6.67, 5.33], [8.94, 6.67, 5.33], [7.69, 8.85, 5.33], [7.68, 4.48, 5.33], [5.17, 8.85, 5.33], [10.2, 8.85, 5.33], [3.91, 11.03, 6.87], [1.39, 2.3, 6.87], [11.46, 11.02, 6.86], [8.94, 11.02, 6.87], [3.91, 2.31, 6.88], [6.42, 2.3, 6.87], [5.16, 4.48, 6.87], [6.43, 11.03, 6.87], [1.39, 6.67, 6.87], [3.91, 6.66, 6.87], [2.65, 8.85, 6.86], [2.65, 4.49, 6.88], [8.94, 2.3, 6.87], [10.2, 4.49, 6.86], [6.43, 6.67, 6.86], [8.94, 6.66, 6.86], [7.69, 8.85, 6.86], [7.68, 4.49, 6.86], [5.17, 8.85, 6.86], [10.21, 8.84, 6.87], [5.16, 1.58, 7.39], [1.39, 3.76, 7.38], [3.91, 3.76, 7.39], [2.65, 5.94, 7.39], [2.64, 1.58, 7.39], [1.4, 8.12, 7.39], [10.2, 1.58, 7.38], [6.42, 3.76, 7.37], [8.94, 3.76, 7.36], [7.68, 5.94, 7.37], [7.68, 1.57, 7.39], [3.91, 8.12, 7.36], [6.43, 8.13, 7.37], [5.17, 10.3, 7.37], [5.17, 5.94, 7.38], [2.65, 10.3, 7.37], [8.95, 8.12, 7.37], [10.2, 10.3, 7.38], [10.21, 5.94, 7.37], [7.68, 10.3, 7.38], [5.16, 1.58, 8.93], [1.39, 3.76, 8.9], [3.9, 3.76, 8.95], [2.65, 5.94, 8.94], [2.64, 1.58, 8.94], [1.4, 8.11, 8.94], [10.2, 1.58, 8.92], [6.43, 3.76, 8.9], [8.94, 3.76, 8.89], [7.69, 5.94, 8.91], [7.68, 1.58, 8.94], [3.91, 8.13, 8.89], [6.44, 8.13, 8.91], [5.16, 10.3, 8.9], [5.18, 5.94, 8.91], [2.65, 10.29, 8.9], [8.95, 8.11, 8.9], [10.2, 10.3, 8.91], [10.2, 5.93, 8.91], [7.68, 10.3, 8.93], [1.39, 0.84, 9.45], [3.89, 0.85, 9.43], [2.64, 3.04, 9.46], [1.38, 5.21, 9.44], [6.42, 0.85, 9.46], [8.94, 0.85, 9.44], [7.7, 3.04, 9.41], [3.91, 5.22, 9.45], [6.44, 5.21, 9.43], [5.18, 7.41, 9.38], [5.16, 3.03, 9.43], [1.4, 9.56, 9.43], [3.91, 9.57, 9.39], [2.67, 7.4, 9.45], [8.94, 5.21, 9.39], [10.21, 7.38, 9.43], [10.19, 3.03, 9.41], [6.42, 9.58, 9.44], [8.94, 9.57, 9.42], [7.69, 7.38, 9.43], [8.94, 5.2, 10.47], [3.91, 9.57, 10.47], [10.2, 4.48, -0.31], [5.16, 8.84, -0.33], [4.42, 7.33, 16.69], [3.21, 10.89, 19.24], [6.46, 3.72, 11.48], [8.97, 8.11, 11.48], [1.32, 3.74, 11.51], [3.75, 10.27, 16.36], [11.42, 10.99, 11.52], [5.86, 3.62, 14.52], [9.85, 6.47, 16.73], [0.83, 3.34, 14.63], [8.35, 4.12, 16.33], [4.04, 6.73, 11.48], [8.49, 7.72, 14.48], [6.36, 11.05, 11.53], [2.37, 4.89, 16.67], [5.66, 6.54, 19.28], [4.89, 0.78, 14.66], [3.17, 3.62, 19.27], [5.56, 6.56, 14.18], [8.28, 3.5, 19.26], [8.62, 10.43, 16.01], [10.62, 7.86, 19.25], [11.48, 11.15, 14.7], [8.26, 10.77, 19.21], [5.69, 0.58, 19.86], [6.94, 7.26, 19.92], [3.29, 11.13, 17.65], [5.5, 6.68, 17.7], [8.92, 0.84, 10.84], [10.97, 5.38, 17.15], [8.95, 9.57, 10.82], [3.97, 8.83, 17.06], [9.43, 7.1, 19.97], [11.33, 10.92, 13.11], [6.99, 3.6, 15.66], [10.21, 7.33, 10.83], [5.23, 7.48, 10.75], [9.52, 3.92, 15.23], [5.14, 7.62, 15.3], [8.19, 8.95, 15.49], [10.1, 10.86, 15.49], [4.47, 6.81, 13.01], [6.32, 0.54, 15.32], [2.62, 3.04, 10.87], [4.42, 7.28, 19.95], [8.45, 3.27, 17.69], [4.78, 2.41, 14.64], [10.13, 3.05, 10.8], [6.37, 9.58, 10.86], [9.03, 8.25, 13.06], [8.42, 5.67, 16.87], [3.83, 0.83, 10.83], [8.18, 9.33, 19.92], [3.22, 6.26, 16.5], [6.2, 11.1, 13.14], [8.23, 0.65, 19.9], [8.28, 4.99, 19.89], [7.71, 7.34, 10.84], [7.75, 3.06, 10.81], [7.18, 6.8, 14.08], [1.9, 2.89, 19.92], [0.74, 1.75, 14.9], [3.12, 5.07, 19.95], [1.08, 3.67, 13.08], [5.18, 5.07, 14.66], [1.86, 7.14, 19.88], [3.09, 3.85, 17.69], [1.39, 0.81, 10.86], [8.43, 10.6, 17.62], [9.56, 2.85, 19.96], [1.44, 9.54, 10.84], [1.32, 5.22, 10.86], [2.53, 10.15, 15.3], [4.44, 2.86, 19.89], [5.69, 5.05, 19.9], [5.16, 3.03, 10.84], [10.71, 9.35, 19.87], [9.75, 6.95, 15.18], [6.55, 3.59, 13.06], [3.24, 0.65, 19.93], [2.11, 4.03, 15.34], [3.24, 9.4, 19.89], [2.72, 7.46, 10.88], [6.4, 0.85, 10.87], [10.26, 7.75, 17.67], [0.67, 0.67, 19.91], [3.94, 5.24, 10.86], [6.49, 5.21, 10.85], [6.97, 2.82, 19.9], [4.99, 10.97, 15.56]]}, "run_times": ["r²SCAN relaxation (294 atoms): 35 s on 16 vCPUs (AMD EPYC).", "r²SCAN single point with a search for lower states in the DFT code (294 atoms): 80 s on 16 vCPUs (AMD EPYC).", "HSE06 relaxation (294 atoms): 226 s on 16 vCPUs (AMD EPYC).", "HSE06 single point with a search for lower states in the DFT code (294 atoms): 32 s on one H200.", "HISS single point with a search for lower states in the DFT code (294 atoms): 50 s on one H200.", "TASK single point with a search for lower states in the DFT code (294 atoms): 69 s on 16 vCPUs (AMD EPYC)."]}